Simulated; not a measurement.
{"formula": "BiReO4", "space_group": "Cmcm", "property": "optical response and colour of a metal", "method": {"name": "r²SCAN", "program": "dft", "known_error": "In our tests on 21 metals, its reflectance near 633 nm missed the measured one by 4 percentage points in the median, but by 19 to 28 in copper, TiN and AuAl₂, and in an earlier test by 38 in VN."}, "notes": ["The spectrum is that of independent particles, without local fields or spin–orbit coupling. The free electrons' damping isn't calculated, but taken as 0.1 eV. The transitions between bands are smeared by 0.1 eV, and their lifetimes, which would smooth peaks and dips, are left out.", "A reflectance is a flat surface's at normal incidence, and the colour is that of its mirror reflection in daylight. They and ε are means over polarisations. The film is free-standing and has that mean ε, and the sunlight is AM1.5G. The sphere is far smaller than the wavelength, and a value for a range is a mean over photon energy. The dip is the lowest clear local minimum from 390 to 750 nm, and its place is only rough.", "The lowest plasmon is taken as the first energy at which ε₁ rises through zero with an ε₂ under 2, or under 5 if that zero is sharp. The strongest peak of energy loss can lie far higher."], "structure": {"cell": {"a": 3.834, "b": 15.003, "c": 5.543}, "sites": [["Bi", "4c", 0, 0.3107, 0.25], ["Re", "4c", 0, 0.0828, 0.25], ["O", "4a", 0, 0, 0], ["O", "4c", 0, 0.5893, 0.25], ["O", "8f", 0, 0.1869, 0.0177]], "relaxed_in": "r²SCAN", "starting_structure": "a measured one from the Crystallography Open Database"}, "values": {"unscreened_plasma_energy_of_free_electrons_eV": 3.69, "least_unscreened_plasma_energy_over_polarisations_eV": 0.63, "polarisation_of_plasmon_and_onset": "along a", "lowest_plasmon_eV": 2.02, "interband_onset_eV": null, "width_of_clear_window_above_plasmon_eV": 0.98, "reflectance_percent": {"450 nm": 20, "550 nm": 37, "633 nm": 51, "650 nm": 55}, "permittivity_at_633_nm": {"ε1": -2.9, "ε2": 6.1}, "dip_in_reflectance": {"wavelength_nm": 480, "reflectance_percent": 17}, "interband_ε2": {"0.5 eV": 1.4, "0.75 eV": 3.1, "1 eV": 7.2, "1.25 eV": 11, "1.5 eV": 13, "2 eV": 5.3, "3 eV": 2.1, "5 eV": 5.2}, "plasmonic_quality_−ε1/ε2_at_633_nm": 0.47, "colour_CIELAB": {"L*": 67, "a*": 3, "b*": 25, "C*": 25}, "sunlight_absorbed_by_an_opaque_piece_percent": 52, "daylight_through_a_10_nm_film_percent": 69, "width_of_hyperbolic_range_eV": 0.9, "absorption_of_a_small_sphere_in_water_um2_per_um3": {"400 to 700 nm": 23, "700 to 1350 nm": 16}, "mean_interband_ε2_from_800_to_2500_nm": 7.2}, "ground_state": {"method": "r²SCAN", "program": "dft", "energy_above_hull_meV_per_atom": 3, "magnetic_order": "none"}, "notes_on_the_results": {"notes": ["The free electrons' plasma energy is 3.69 eV (5.0 along a, 0.6 along b and 4.0 along c). The plasmon is given for light polarised along a, where the crystal conducts best. With the transitions between bands, the lowest plasmon lies at 2.02 eV, where that polarisation's ε₁ rises through zero and ε₂, with the free electrons' part, is 0.63. By axis, the lowest plasmons are: 2.02 eV along a, 3.02 eV (a zero at 0.11 eV is too damped) along b and 2.51 eV (a zero at 0.97 eV is too damped) along c.", "Up to 8 eV, the mean ε₂ of the transitions between bands has local peaks of 14 at 1.6 eV, 3.9 at 2.6 eV and 7.3 at 4.6 eV. For light polarised along a, the ε₂ of the transitions between bands is already over 1 at 0.3 eV, the lowest energy that is looked at, so no onset is given. But it falls under 1 higher up. Counting only energies below 5 eV, it stays there longest from 1.71 eV, and that stretch ends at 3.00 eV. It stays under 1 from the plasmon up to 3.00 eV, which is a clear window of 0.98 eV.", "At 633 nm, by axis, ε is −0.53 + 0.69i along a, −0.15 + 11i along b and −8.0 + 6.2i along c. Depending on the polarisation, it reflects 39% along a, 45% along b and 69% along c, a contrast of 30 points.", "Between 0.5 and 5 eV, a small sphere of it in water absorbs with its most prominent peak at 2.28 eV, where its cross-section for each volume is 84 μm² per μm³ and ε is −3.3 + 1.0i for the polarisation that absorbs most. The sphere's plasmon needs ε₁ near −3.5 and a small ε₂.", "From 0.3 eV, the lowest energy that is looked at, to 1.20 eV the crystal is hyperbolic: ε₁ is negative for one polarisation and positive for another, and in both larger in size than ε₂. The loss matters least at 0.66 eV, where ε is −51 + 9.2i along a, 20 + 3.5i along b and −20 + 6.9i along c. Its upper end is set by the positive ε₁, and just beyond it ε is 16 + 16i along b. The next widest such range is from 2.10 to 2.44 eV."]}, "run_times": {"this_property": ["r²SCAN single point with independent-particle optics (12 atoms, 360 k-points, 61 empty bands): 39 min on 4 vCPUs (AMD EPYC)."]}}